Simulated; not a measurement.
{"formula": "ZrTaGa", "space_group": "Ima2", "property": "Bader charges", "method": {"name": "r²SCAN, with Bader's analysis of the density", "program": "our DFT code", "known_error": "In our tests on over 100 crystals, our DFT code's and VASP's mean charges of an element differed by 0.01 e in the median, and by about 0.3 e at most, in perchlorates, where our DFT code's match a calculation with all the electrons."}, "notes": ["A Bader charge is not an oxidation state: in a salt it's usually smaller, and in an alloy it also counts how the atoms share the space.", "Our own script averages the atoms' charges, and gives any maximum of the density on a bond between two like atoms of a non-metal or metalloid to those atoms.", "Electrons between the atoms, as in an electride, count as an atom's unless the density has a maximum there.", "The values leave out spin–orbit coupling."], "structure": {"cell": {"a": 5.218, "b": 6.495, "c": 6.506}, "sites": [["Zr", "4b", 0.25, 0.1519, 0], ["Ta", "4b", 0.25, 0.6566, 0.1902], ["Ga", "4a", 0, 0, 0.3525]], "relaxed_in": "r²SCAN", "starting_structure": "a calculated one from the Open Quantum Materials Database"}, "values": {"mean_charges_e": {"Zr": 1.23, "Ta": 0.06, "Ga": -1.3}, "mean_basin_volumes_Å3": {"Zr": 15.3, "Ta": 21.1, "Ga": 18.6}}, "ground_state": {"method": "r²SCAN", "program": "our DFT code", "energy_above_hull_meV_per_atom": 88, "magnetic_order": "none"}, "run_times": {"this_property": ["Our DFT code, r²SCAN single point with Bader charges (6 atoms, 768 k-points): 52 s on 4 vCPUs (Intel Xeon)."]}}